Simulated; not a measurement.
{"formula": "Ba3In2Ge4", "space_group": "C2/m", "property": "band gap", "method": {"name": "HSE06, without phonons or spin–orbit coupling", "program": "dft", "known_error": "In our tests HSE06 closed several narrow gaps, of up to 0.3 eV, and an optical one of 0.75 eV. A zero can also be false where the real crystal has a lower symmetry."}, "values": {"band_gap_eV": 0.0, "band_gap_with_spin_orbit_eV": null}, "structure": {"cell": {"a": 12.987, "b": 4.533, "c": 9.317, "beta": 92.32}, "sites": [["Ba", "2a", 0, 0, 0], ["Ba", "4i", 0.3372, 0, 0.3296], ["In", "4i", 0.3688, 0, 0.7027], ["Ge", "4i", 0.0314, 0, 0.373], ["Ge", "4i", 0.2972, 0, 0.9741]], "relaxed_in": "r²SCAN", "starting_structure": "a calculated one from the Alexandria database"}, "ground_state": {"method": "r²SCAN", "program": "dft", "energy_above_hull_meV_per_atom": 52, "band_gap_eV": 0.0, "magnetic_order": "none"}, "notes_on_the_results": {"notes": ["HSE06 with spin–orbit coupling wasn't run, since so plain a metal would have no gap with it either."]}, "run_times": {"this_property": ["HSE06 single point with band energies (9 atoms, 60 k-points, bands at 9 k-points): 20 s on 16 vCPUs (AMD EPYC)."]}}